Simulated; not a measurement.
{"material": "amorphous Sc₀.₇Be₀.₃O₀.₈₂N₀.₃₅ on GaN", "family": "amorphous insulators on GaN and silicon carbide", "design": {"channel": "GaN", "host": "Sc", "guest": "Be", "share": 0.3, "nitrogen": 0.3}, "what": "one cell of amorphous Sc₀.₇Be₀.₃O₀.₈₂N₀.₃₅", "formula": "Be17Sc40N20O47", "method": "Quenched from the melt with the learned potential PET-MAD, which also gave the vibrations, and relaxed with its cell in r²SCAN (our DFT code). The gap with vibrations is from one snapshot, so its difference from the gap at rest is noisy. A gap is at Γ. It passes over one filled level for every 20 anions, and up to as many empty ones that are spread over fewer than ten atoms. The optical permittivity is from r²SCAN in VASP.", "check_against_measurements": {"summary": "Barriers for holes were compared with 18 photoemission values from three groups, mostly of simple oxides on GaN. A change of insulator within one group's values was 0.63 eV off, against 1.03 eV for predicting no change, but among the metal oxides alone it was hardly better than predicting no change. Barriers for electrons failed the same check (1.6 eV off, no better than no change), and oxynitrides, the interface's own dipole and the other properties are unchecked.", "properties": {"barrier for holes": {"bar": "missed, with an error in a change of 0.63 eV, where 0.5 was allowed and predicting no change gives 1.03", "least_change_taken_as_resolved": "0.65 eV"}}, "failed": {"barrier for electrons": "an error in a change of 1.63 eV, against a bar of 0.50 and 1.60 for predicting no change"}}, "known_limit": "Against 12 measured cases on GaN and SiC, ten of this method's conduction edges were within about 0.8 eV, as often high as low. MgO's was about 3 eV too low, and that of an oxide of Al and Ti 1.5 eV too high. So a change in the barrier for electrons between insulators was no better than predicting none.", "caveats": ["By our own rule, a cell is partly crystallised if its cations' strongest Bragg peak is over half a perfect crystal's. Glassy ones have 0.15 to 0.4 of it, and some lie between.", "The hybrid's gaps of these glasses can miss those of real films by about 2 eV either way. Silica's is 9.9 eV against a measured 8.9 (Afanas'ev and Stesmans, 2000), and MgO's barriers on GaN are 2.3 eV for holes and 0.1 for electrons, against a measured 1.2 and 2.8 (Supardan and colleagues, 2019)."], "quench_ps": 14.7, "partly_crystallised": false, "gap_ev": {"r2scan": 3.229, "hse06": 4.055, "dielectric_dependent_pbe0": 4.585, "dielectric_dependent_pbe0_with_vibrations": 4.378}, "cations": {"Be": {"anions_around": 3.294, "median_bond_angstrom": 1.619}, "Sc": {"anions_around": 5.575, "median_bond_angstrom": 2.133}}, "largest_force_left_ev_angstrom": 0.035, "structure_from_learned_potential": {"lattice_angstrom": [[11.436, 0.0, 0.0], [0.0, 11.436, 0.0], [0.0, 0.0, 11.436]], "sites_fractional": [["Be", 0.2378, 0.5556, 0.5202], ["Sc", 0.5913, 0.5819, 0.3123], ["O", 0.4547, 0.5745, 0.0183], ["Be", 0.7589, 0.2852, 0.1907], ["N", 0.2047, 0.0058, 0.225], ["O", 0.6661, 0.5243, 0.4668], ["N", 0.948, 0.0303, 0.3848], ["Sc", 0.6157, 0.8619, 0.8961], ["Sc", 0.3124, 0.5835, 0.2753], ["N", 0.4923, 0.354, 0.6223], ["Sc", 0.2997, 0.2769, 0.065], ["N", 0.2201, 0.8454, 0.4226], ["Be", 0.9619, 0.5519, 0.9618], ["N", 0.8866, 0.2444, 0.2598], ["N", 0.1806, 0.2973, 0.7215], ["N", 0.4766, 0.9437, 0.5037], ["Sc", 0.8878, 0.8747, 0.0625], ["Sc", 0.1787, 0.8093, 0.2429], ["N", 0.7619, 0.8781, 0.1869], ["Sc", 0.0603, 0.5158, 0.1703], ["O", 0.1778, 0.5679, 0.7493], ["O", 0.4153, 0.5234, 0.768], ["O", 0.6447, 0.052, 0.9857], ["O", 0.8319, 0.3588, 0.4586], ["Sc", 0.2135, 0.3473, 0.3147], ["Sc", 0.8212, 0.9135, 0.3621], ["O", 0.0999, 0.5502, 0.9894], ["O", 0.5578, 0.8455, 0.0731], ["Be", 0.1899, 0.1493, 0.2362], ["O", 0.7332, 0.2189, 0.841], ["O", 0.968, 0.2293, 0.6126], ["Be", 0.8937, 0.801, 0.5858], ["Sc", 0.1083, 0.4234, 0.8288], ["Sc", 0.3954, 0.1158, 0.383], ["O", 0.4754, 0.7554, 0.8469], ["Sc", 0.3797, 0.788, 0.4793], ["O", 0.1272, 0.202, 0.1123], ["N", 0.9115, 0.6877, 0.0093], ["Sc", 0.2771, 0.5318, 0.0031], ["Sc", 0.1261, 0.0101, 0.4053], ["O", 0.151, 0.0287, 0.8715], ["O", 0.9413, 0.0553, 0.0377], ["Sc", 0.3623, 0.3411, 0.7569], ["Be", 0.6626, 0.7853, 0.1445], ["O", 0.7765, 0.3705, 0.6828], ["Be", 0.4261, 0.1286, 0.8685], ["O", 0.6452, 0.1872, 0.1949], ["Sc", 0.1607, 0.2223, 0.5552], ["O", 0.6889, 0.6922, 0.9182], ["Sc", 0.8278, 0.3762, 0.8733], ["N", 0.3537, 0.1272, 0.9902], ["N", 0.1206, 0.6414, 0.2807], ["Sc", 0.0934, 0.7312, 0.9701], ["Sc", 0.6201, 0.2337, 0.9854], ["O", 0.4887, 0.3395, 0.0672], ["Be", 0.0765, 0.5603, 0.3885], ["O", 0.1022, 0.5769, 0.5217], ["O", 0.9894, 0.2855, 0.8958], ["O", 0.2491, 0.8324, 0.6612], ["Be", 0.9245, 0.3488, 0.3504], ["Be", 0.2939, 0.014, 0.9052], ["Sc", 0.5143, 0.3036, 0.2483], ["O", 0.3769, 0.0289, 0.7907], ["Sc", 0.3288, 0.0144, 0.6249], ["O", 0.4618, 0.675, 0.3734], ["Sc", 0.4934, 0.5237, 0.5965], ["Be", 0.979, 0.1577, 0.3275], ["O", 0.6265, 0.5861, 0.6929], ["O", 0.6917, 0.3952, 0.2743], ["Sc", 0.9153, 0.0585, 0.5712], ["O", 0.342, 0.6316, 0.5753], ["N", 0.3364, 0.22, 0.2413], ["O", 0.6791, 0.4626, 0.933], ["O", 0.2795, 0.4702, 0.4217], ["N", 0.8075, 0.8965, 0.5408], ["O", 0.4724, 0.4847, 0.2344], ["N", 0.3377, 0.1761, 0.5405], ["O", 0.0325, 0.8092, 0.588], ["O", 0.9384, 0.0289, 0.7518], ["O", 0.0667, 0.854, 0.0943], ["Sc", 0.1172, 0.0235, 0.053], ["Sc", 0.9466, 0.2301, 0.0779], ["N", 0.1209, 0.1949, 0.3636], ["Sc", 0.6344, 0.2574, 0.6946], ["Sc", 0.6396, 0.009, 0.1579], ["Sc", 0.851, 0.7161, 0.8422], ["O", 0.2712, 0.3845, 0.919], ["O", 0.6519, 0.9702, 0.7563], ["O", 0.5003, 0.234, 0.8287], ["Sc", 0.3991, 0.7654, 0.018], ["Sc", 0.7685, 0.5346, 0.6214], ["O", 0.8033, 0.8821, 0.9071], ["O", 0.0295, 0.7741, 0.8145], ["O", 0.4844, 0.9903, 0.2615], ["O", 0.9072, 0.4657, 0.0606], ["O", 0.3004, 0.9119, 0.0049], ["Sc", 0.362, 0.0193, 0.1346], ["O", 0.6723, 0.008, 0.3748], ["Sc", 0.0581, 0.174, 0.7763], ["Sc", 0.7845, 0.0482, 0.8461], ["Be", 0.1618, 0.82, 0.5467], ["Sc", 0.7647, 0.5764, 0.0495], ["O", 0.8606, 0.6829, 0.6468], ["N", 0.5336, 0.2284, 0.4109], ["Sc", 0.6572, 0.9813, 0.5817], ["N", 0.7412, 0.1528, 0.5751], ["Be", 0.8428, 0.2834, 0.5871], ["O", 0.0287, 0.4365, 0.335], ["Be", 0.453, 0.2628, 0.5253], ["Be", 0.7274, 0.4222, 0.4013], ["Sc", 0.09, 0.9233, 0.7343], ["Be", 0.5441, 0.9597, 0.3798], ["N", 0.9335, 0.527, 0.8151], ["N", 0.2359, 0.4518, 0.1641], ["O", 0.3173, 0.7285, 0.171], ["O", 0.7792, 0.2824, 0.0505], ["O", 0.6721, 0.6543, 0.1786], ["Be", 0.4842, 0.4709, 0.0977], ["N", 0.132, 0.0467, 0.5993], ["Sc", 0.0378, 0.6371, 0.6787], ["O", 0.263, 0.6945, 0.9256], ["Sc", 0.318, 0.6795, 0.7548], ["Sc", 0.7071, 0.1846, 0.3954], ["Sc", 0.5609, 0.5817, 0.8618]]}, "structure_after_r2scan": {"lattice_angstrom": [[11.241, 0.095, -0.035], [0.095, 11.624, -0.089], [-0.035, -0.089, 11.416]], "sites_fractional": [["Be", 0.2408, 0.5554, 0.5169], ["Sc", 0.5931, 0.5823, 0.3148], ["O", 0.4558, 0.5739, 0.0198], ["Be", 0.7579, 0.2889, 0.1955], ["N", 0.208, 0.0068, 0.2238], ["O", 0.6632, 0.5223, 0.4741], ["N", 0.947, 0.0331, 0.385], ["Sc", 0.6115, 0.8682, 0.8956], ["Sc", 0.3128, 0.5833, 0.272], ["N", 0.4973, 0.3516, 0.6254], ["Sc", 0.2996, 0.2736, 0.0625], ["N", 0.2183, 0.8443, 0.4187], ["Be", 0.9597, 0.5559, 0.9537], ["N", 0.8858, 0.2443, 0.2628], ["N", 0.1816, 0.2935, 0.7227], ["N", 0.4774, 0.9429, 0.5043], ["Sc", 0.8855, 0.8728, 0.0603], ["Sc", 0.1748, 0.8075, 0.24], ["N", 0.761, 0.877, 0.1874], ["Sc", 0.0547, 0.5186, 0.1627], ["O", 0.1788, 0.5637, 0.7455], ["O", 0.4178, 0.5225, 0.7693], ["O", 0.6467, 0.0508, 0.9912], ["O", 0.8351, 0.36, 0.4651], ["Sc", 0.2075, 0.3502, 0.311], ["Sc", 0.8229, 0.9133, 0.3626], ["O", 0.0989, 0.5494, 0.982], ["O", 0.55, 0.8527, 0.0754], ["Be", 0.192, 0.1502, 0.2352], ["O", 0.7352, 0.2173, 0.8501], ["O", 0.9702, 0.2246, 0.6147], ["Be", 0.8931, 0.7998, 0.5838], ["Sc", 0.1051, 0.4243, 0.8241], ["Sc", 0.393, 0.1215, 0.3803], ["O", 0.4741, 0.7552, 0.846], ["Sc", 0.3791, 0.7873, 0.4808], ["O", 0.1258, 0.1982, 0.1122], ["N", 0.9137, 0.6901, 0.0052], ["Sc", 0.278, 0.5279, 0.9977], ["Sc", 0.1285, 0.0101, 0.4019], ["O", 0.152, 0.0301, 0.8706], ["O", 0.9349, 0.0548, 0.0293], ["Sc", 0.3643, 0.3401, 0.7568], ["Be", 0.6551, 0.7896, 0.1481], ["O", 0.7783, 0.3633, 0.69], ["Be", 0.4253, 0.126, 0.868], ["O", 0.6446, 0.1895, 0.1959], ["Sc", 0.1599, 0.2173, 0.5567], ["O", 0.6871, 0.6983, 0.9218], ["Sc", 0.8254, 0.3773, 0.8824], ["N", 0.3559, 0.1209, 0.9921], ["N", 0.112, 0.644, 0.2749], ["Sc", 0.095, 0.7303, 0.9684], ["Sc", 0.6181, 0.2283, 0.9919], ["O", 0.4869, 0.3399, 0.0673], ["Be", 0.0737, 0.5629, 0.3835], ["O", 0.1033, 0.5809, 0.516], ["O", 0.9908, 0.2872, 0.8987], ["O", 0.254, 0.829, 0.6551], ["Be", 0.9244, 0.3501, 0.3522], ["Be", 0.2954, 0.0111, 0.9045], ["Sc", 0.5116, 0.3074, 0.2501], ["O", 0.3803, 0.0238, 0.7923], ["Sc", 0.3329, 0.0137, 0.6243], ["O", 0.4583, 0.6765, 0.3687], ["Sc", 0.5023, 0.519, 0.6002], ["Be", 0.9793, 0.1591, 0.3303], ["O", 0.6352, 0.5817, 0.7002], ["O", 0.6926, 0.3956, 0.2801], ["Sc", 0.9161, 0.0581, 0.5736], ["O", 0.3474, 0.627, 0.5724], ["N", 0.3346, 0.2248, 0.2402], ["O", 0.678, 0.4695, 0.939], ["O", 0.2784, 0.4721, 0.4149], ["N", 0.8061, 0.8966, 0.5402], ["O", 0.4743, 0.4866, 0.2327], ["N", 0.3421, 0.1737, 0.5454], ["O", 0.0323, 0.8113, 0.5879], ["O", 0.94, 0.029, 0.7524], ["O", 0.0658, 0.8562, 0.0919], ["Sc", 0.1184, 0.0207, 0.0521], ["Sc", 0.9448, 0.2249, 0.078], ["N", 0.1227, 0.1947, 0.3653], ["Sc", 0.6377, 0.2528, 0.7003], ["Sc", 0.6406, 0.0115, 0.1639], ["Sc", 0.8482, 0.7177, 0.8374], ["O", 0.2722, 0.3807, 0.9166], ["O", 0.6519, 0.9767, 0.7589], ["O", 0.4979, 0.2297, 0.8309], ["Sc", 0.3976, 0.7608, 0.017], ["Sc", 0.781, 0.5267, 0.6333], ["O", 0.8011, 0.8809, 0.9044], ["O", 0.032, 0.775, 0.813], ["O", 0.4833, 0.9952, 0.2654], ["O", 0.9028, 0.4719, 0.0501], ["O", 0.2952, 0.9085, 0.0015], ["Sc", 0.3659, 0.0107, 0.1306], ["O", 0.6737, 0.0112, 0.3735], ["Sc", 0.0598, 0.1736, 0.7806], ["Sc", 0.7894, 0.0481, 0.8557], ["Be", 0.1614, 0.8236, 0.5443], ["Sc", 0.7616, 0.5868, 0.0488], ["O", 0.8604, 0.6846, 0.6425], ["N", 0.5326, 0.2303, 0.4102], ["Sc", 0.6553, 0.9837, 0.5843], ["N", 0.742, 0.1537, 0.5754], ["Be", 0.8433, 0.2803, 0.5905], ["O", 0.024, 0.4409, 0.3292], ["Be", 0.4561, 0.2608, 0.5282], ["Be", 0.7269, 0.4218, 0.4086], ["Sc", 0.0918, 0.9229, 0.7349], ["Be", 0.5444, 0.962, 0.3816], ["N", 0.9268, 0.5292, 0.8068], ["N", 0.2326, 0.4524, 0.1599], ["O", 0.3116, 0.7248, 0.1666], ["O", 0.7773, 0.2875, 0.0557], ["O", 0.6683, 0.6611, 0.1824], ["Be", 0.4872, 0.4701, 0.0963], ["N", 0.1353, 0.0422, 0.5979], ["Sc", 0.0403, 0.6412, 0.6743], ["O", 0.2641, 0.6893, 0.922], ["Sc", 0.3208, 0.6766, 0.7521], ["Sc", 0.7092, 0.1836, 0.3952], ["Sc", 0.562, 0.5841, 0.8634]]}, "run_times": ["r²SCAN and HSE06 on the channel's crystal in our DFT code (4 atoms): 11 s on 16 vCPUs (Intel Xeon).", "melt, quench and vibrations of the glass with PET-MAD, 6 runs (124 atoms): 1,016 to 3,190 s each on 4 vCPUs (AMD EPYC, Intel Xeon).", "r²SCAN relaxation of the glass in our DFT code, 6 runs (124 atoms): 239 to 608 s each on 16 vCPUs (Intel Xeon).", "levels of the glass in our DFT code, once with HSE06 and twice with dielectric-dependent PBE0, 6 runs (124 atoms): 340 to 691 s each on 16 vCPUs (Intel Xeon).", "melt and quench of the insulator on the channel with PET-MAD, 10 runs (304 atoms): 1,452 to 1,900 s each on 16 vCPUs (AMD EPYC).", "r²SCAN relaxation of the stack in our DFT code, 10 runs (394 atoms): 352 to 1,134 s each on 16 vCPUs (Intel Xeon)."]}